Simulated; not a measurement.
{"formula": "Hf2MnRu", "space_group": "Fm-3m", "property": "Bader charges", "method": {"name": "r²SCAN, with Bader's analysis of the density", "program": "our DFT code", "known_error": "In our tests on over 100 crystals, our DFT code's and VASP's mean charges of an element differed by 0.01 e in the median, and by about 0.3 e at most, in perchlorates, where our DFT code's match a calculation with all the electrons."}, "notes": ["Sites are numbered by element in the order of the structure's list, and are given only where an element's atoms differ by 0.05 e or more.", "A range is over the atoms of one site, which the magnetic order or its distortion makes unlike.", "A Bader charge is not an oxidation state: in a salt it's usually smaller, and in an alloy it also counts how the atoms share the space.", "Our own script averages the atoms' charges, and gives any maximum of the density on a bond between two like atoms of a non-metal or metalloid to those atoms.", "Electrons between the atoms, as in an electride, count as an atom's unless the density has a maximum there.", "The values leave out spin–orbit coupling.", "The remaining notes are on the crystal's structure and ground state.", "r²SCAN can give a metal moments that are too large, or that the real one lacks, and can choose the wrong order."], "caution": "The crystal's structure or ground state is in some doubt; see the notes after the results.", "structure": {"cell": {"a": 6.445}, "sites": [["Hf", "8c", 0.25, 0.25, 0.25], ["Mn", "4a", 0, 0, 0], ["Ru", "4b", 0.5, 0.5, 0.5]], "relaxed_in": "r²SCAN", "starting_structure": "a calculated one from the Alexandria database"}, "values": {"mean_charges_e": {"Hf": 1.35, "Mn": -0.67, "Ru": -2.03}, "charges_of_unlike_sites_e": {"Mn": {"from": -0.83, "to": -0.52}}, "mean_basin_volumes_Å3": {"Hf": 13.9, "Mn": 16.2, "Ru": 23.0}}, "ground_state": {"method": "r²SCAN", "program": "our DFT code", "energy_above_hull_meV_per_atom": 104, "magnetic_order": "ferromagnetic"}, "notes_on_the_results": {"notes": ["The remaining notes are on the crystal's structure and ground state.", "In its magnetic order, a distortion strains the crystal by up to 1.3% and shifts atoms by up to 0.06 Å, which is averaged out in the structure that is given."]}, "run_times": {"this_property": ["Our DFT code, r²SCAN single point with Bader charges (8 atoms, 640 k-points, spin-polarised): 2.2 min on 4 vCPUs (Intel Xeon)."]}}